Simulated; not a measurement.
{"material": "amorphous Ta₅₇Zr₄₃ oxide", "family": "amorphous high-κ oxides", "design": {"base": "Zr", "second": "Ta", "second_percent": 57, "third": null, "third_percent": 0, "fourth": null, "fourth_percent": 0, "nitrogen": 0}, "nominal_atomic_percent": {"O": 69.56, "Ta": 17.35, "Zr": 13.09}, "method": "One cell of this glass, which learned potentials quenched from the melt and DFT then relaxed. One cell's values scatter about the glass's. Springs kept the hot anions from pairing. So fast a quench leaves more disorder than a real glass has, and the composition may really crystallise or unmix. VASP then calculated the cells in r²SCAN+rVV10 at one k-point, without spin. A learned potential proposes how the ions follow a strain or a field, and directions in which it slides are pinned. That can leave one cell's modulus a fifth too high. The moduli are Voigt's averages, an upper bound. Neighbours are counted within 1.32 times the cation's usual distance to its three nearest anions, and their means are over the cations. The mean bond length averages each kind of bond's median. The formation energy is from the elements' crystals and molecules, with no correction. The electrons' responses are plain r²SCAN's. The spectrum is of independent electrons on a finer mesh, with the empty bands raised by HSE06's shift. Tauc's line is fitted where α is 30,000 to 200,000 per cm, and no gap is given where it ends well below the cells' lowest transitions. The index is at 633 nm, from ε∞ in a finite field, with that spectrum's dispersion.", "check_against_measurements": {"summary": "Against measurements on dense films and bulk glasses of oxides and oxynitrides, this method's mean error, and its root-mean-square error in a change, were: density 1% low and 5% (45 cases); Young's modulus 18% low and 21% (29 cases); index 1% high and 3% (34 cases); dielectric constant κ 3% low and 37% (76 cases); Tauc gap 13% low and 23% (31 cases, and 1 with no value). Over amorphous materials of all sorts, they were 1% high and 2% for 50 bond lengths, and 1% high and 13% for 53 coordination numbers. No formation energy or thermal conductivity was compared.", "properties": {"density": {"bar": "met", "least_change_taken_as_resolved": "12%"}, "Young's modulus": {"bar": "missed, with an error in a change of 21% (23% among films), against a bar of 11% and 64% for predicting no change", "least_change_taken_as_resolved": "26%"}, "refractive index": {"bar": "missed, with an error in a change of 4.1% among films, against a bar of 3.5% and 19% for predicting no change", "least_change_taken_as_resolved": "7%"}, "dielectric constant κ": {"bar": "missed, with an error in a change of 37% (45% among films), against a bar of 15% and 90% for predicting no change", "least_change_taken_as_resolved": "57%"}, "Tauc gap": {"bar": "missed, with an error in a change of 23%, against a bar of 9% and 39% for predicting no change", "least_change_taken_as_resolved": "26%"}, "mean bond length": {"bar": "missed, with an error in a change of 2.7% among films, against a bar of 2% and 22% for predicting no change", "least_change_taken_as_resolved": "4%"}, "mean coordination number": {"bar": "missed, with an error in a change of 13% (15% among films), against a bar of 10% and 69% for predicting no change", "least_change_taken_as_resolved": "17%"}}}, "known_limit": "In the comparison with measurements, five of nine films with much La or Zr had a calculated κ of 1.6 to 1.8 times the measured one, though two of LaLuO₃ had a third too little. So a rise in κ that comes from adding either may not be real.", "atoms_in_the_cell": {"O": 71, "Ta": 18, "Zr": 13}, "density_g_per_cm3": 6.624, "mean_coordination": 5.903, "mean_bond_length_angstrom": 2.026, "formation_energy_ev_per_atom": -3.234, "static_dielectric_constant": 20.927, "refractive_index": 2.101, "tauc_gap_ev": 4.771, "electronic_dielectric_constant": 4.246, "hse06_gap_between_levels_at_gamma_ev": 4.472, "failures": ["It gave no elastic constants. They came out unstable, which this method's noise can cause."], "structure_from_the_learned_potential": {"cubic_cell_side_angstrom": 11.258, "positions_angstrom": {"O": [[4.94, 4.374, 8.67], [9.481, 8.31, 8.202], [10.806, 3.786, 11.163], [3.605, 6.012, 2.154], [2.782, 10.543, 4.497], [7.173, 1.905, 4.036], [3.026, 3.143, 3.092], [11.08, 3.56, 6.111], [9.732, 0.467, 2.994], [0.436, 6.18, 1.397], [0.165, 8.467, 2.896], [7.603, 4.701, 9.987], [2.526, 9.74, 8.976], [2.77, 0.323, 7.293], [1.906, 7.91, 4.973], [2.438, 3.726, 10.08], [9.272, 3.757, 7.873], [5.311, 0.429, 6.006], [9.325, 5.943, 0.27], [4.971, 2.931, 0.85], [1.719, 6.231, 10.209], [5.121, 9.194, 0.532], [7.693, 10.784, 5.589], [8.006, 8.374, 10.93], [3.552, 7.112, 8.608], [5.167, 9.477, 9.055], [8.443, 7.8, 2.133], [6.746, 9.42, 3.402], [3.227, 8.484, 2.462], [4.334, 6.086, 10.882], [8.301, 2.538, 1.846], [10.987, 7.733, 10.856], [4.944, 1.505, 2.954], [10.803, 3.036, 3.456], [2.077, 5.099, 7.654], [1.726, 0.853, 9.723], [9.854, 6.204, 3.12], [8.605, 4.246, 4.07], [0.458, 9.784, 6.752], [7.258, 11.101, 0.66], [10.901, 6.068, 6.222], [4.868, 6.638, 6.625], [1.219, 10.716, 2.369], [6.1, 7.145, 1.384], [1.198, 7.585, 7.82], [5.239, 0.669, 9.922], [7.309, 4.79, 1.315], [0.267, 9.645, 9.559], [6.66, 8.609, 6.73], [7.267, 5.412, 6.988], [7.991, 2.215, 10.288], [0.471, 1.137, 6.854], [6.23, 3.185, 6.215], [6.407, 6.982, 9.239], [6.941, 6.878, 4.592], [3.621, 5.278, 5.178], [1.174, 5.314, 3.819], [9.083, 1.744, 5.533], [5.93, 4.608, 3.581], [7.9, 10.549, 9.249], [0.292, 3.04, 8.739], [9.304, 8.482, 5.18], [10.013, 9.654, 0.897], [1.904, 2.384, 0.936], [10.908, 1.148, 0.266], [10.64, 5.709, 9.016], [7.658, 1.652, 7.691], [10.299, 0.283, 8.701], [3.536, 0.192, 0.792], [2.855, 8.446, 11.098], [3.868, 8.905, 6.646]], "Ta": [[3.672, 1.853, 1.619], [7.053, 0.582, 10.218], [1.557, 8.183, 9.61], [1.912, 9.131, 3.507], [0.906, 11.065, 8.095], [9.17, 2.218, 3.642], [4.164, 7.434, 0.954], [3.461, 5.153, 9.361], [0.149, 4.627, 7.639], [2.909, 4.907, 3.49], [3.74, 10.678, 6.101], [7.523, 8.982, 5.091], [10.354, 7.55, 1.675], [10.853, 11.161, 1.613], [5.433, 7.973, 8.039], [1.063, 2.372, 10.534], [6.999, 1.36, 5.902], [11.244, 5.685, 10.85]], "Zr": [[7.77, 5.945, 3.031], [10.656, 8.106, 6.674], [6.99, 9.209, 1.414], [5.907, 5.233, 5.587], [8.716, 3.715, 0.172], [10.612, 4.83, 4.503], [9.983, 1.879, 7.42], [7.282, 6.459, 10.966], [3.906, 10.369, 10.389], [6.286, 2.985, 2.477], [7.279, 3.837, 8.11], [9.483, 9.412, 9.801], [2.825, 6.886, 6.552]]}}, "structure_relaxed_by_dft": {"cubic_cell_side_angstrom": 11.183, "positions_angstrom": {"O": [[4.961, 4.348, 8.597], [9.505, 8.203, 8.082], [10.743, 3.736, 11.11], [3.494, 5.931, 2.052], [2.693, 10.538, 4.51], [7.096, 1.875, 4.025], [2.956, 3.031, 3.2], [10.969, 3.533, 6.084], [9.658, 0.423, 3.018], [0.436, 6.146, 1.43], [0.155, 8.464, 2.861], [7.521, 4.651, 9.937], [2.509, 9.652, 8.904], [2.779, 0.382, 7.338], [1.785, 7.892, 4.989], [2.481, 3.684, 10.06], [9.226, 3.731, 7.879], [5.261, 0.402, 5.97], [9.23, 5.868, 0.342], [4.857, 2.927, 0.877], [1.751, 6.167, 10.195], [5.109, 9.147, 0.492], [7.673, 10.727, 5.546], [7.946, 8.237, 10.851], [3.542, 7.07, 8.573], [5.14, 9.467, 8.969], [8.391, 7.838, 2.188], [6.695, 9.474, 3.329], [3.271, 8.431, 2.534], [4.513, 6.082, 10.798], [8.234, 2.47, 1.836], [10.908, 7.655, 10.786], [4.922, 1.445, 2.961], [10.708, 3.017, 3.42], [2.103, 5.038, 7.65], [1.792, 0.8, 9.743], [9.762, 6.192, 3.117], [8.482, 4.214, 4.007], [0.542, 9.735, 6.734], [7.305, 11.001, 0.374], [10.882, 6.024, 6.168], [4.841, 6.589, 6.59], [1.247, 10.669, 2.334], [6.085, 7.128, 1.482], [1.186, 7.495, 7.789], [5.216, 0.731, 9.785], [7.185, 4.709, 1.311], [0.261, 9.582, 9.528], [6.585, 8.6, 6.6], [7.26, 5.382, 6.9], [8.006, 2.175, 10.217], [0.478, 1.121, 6.797], [6.177, 3.164, 6.188], [6.434, 6.96, 9.07], [6.876, 6.861, 4.532], [3.573, 5.263, 5.156], [1.177, 5.257, 3.806], [8.98, 1.766, 5.547], [5.756, 4.587, 3.534], [7.852, 10.339, 8.961], [0.355, 3.005, 8.693], [9.284, 8.464, 5.076], [9.918, 9.567, 0.864], [1.857, 2.407, 0.991], [10.837, 1.132, 0.281], [10.579, 5.652, 8.998], [7.511, 1.588, 7.756], [10.259, 0.344, 8.726], [3.508, 0.167, 0.81], [2.837, 8.383, 11.06], [3.8, 8.832, 6.6]], "Ta": [[3.606, 1.812, 1.678], [7.059, 0.583, 9.834], [1.546, 8.109, 9.568], [1.892, 9.102, 3.504], [0.923, 11.008, 8.101], [9.079, 2.176, 3.629], [4.156, 7.414, 0.987], [3.486, 5.117, 9.329], [0.157, 4.616, 7.602], [2.907, 4.831, 3.461], [3.671, 10.625, 6.103], [7.488, 8.933, 4.973], [10.251, 7.533, 1.653], [10.772, 11.063, 1.614], [5.403, 7.965, 7.935], [1.065, 2.343, 10.49], [6.933, 1.328, 5.883], [11.182, 5.625, 10.837]], "Zr": [[7.683, 5.953, 2.95], [10.665, 8.073, 6.53], [6.981, 9.233, 1.338], [5.853, 5.193, 5.536], [8.653, 3.667, 0.19], [10.516, 4.798, 4.448], [9.948, 1.878, 7.395], [7.065, 6.378, 10.861], [3.88, 10.37, 10.288], [6.218, 2.965, 2.453], [7.212, 3.841, 8.061], [9.382, 9.275, 9.695], [2.796, 6.822, 6.517]]}}, "run_times": ["melt and quench on the learned potential PET-MAD-S 1.6 (with VASP's single points, to correct its pressure), 4 runs (102 atoms): 4,902 to 5,172 s each on 4 vCPUs (AMD EPYC).", "r²SCAN+rVV10 relaxation in VASP, 6 runs (98 to 102 atoms): 544 to 2,901 s each on 16 vCPUs (AMD EPYC).", "r²SCAN response to a field in VASP, 4 runs (98 to 102 atoms): 1,003 to 2,882 s each on 16 vCPUs (AMD EPYC, Intel Xeon).", "r²SCAN+rVV10 force constants in VASP, 4 runs (98 to 102 atoms): 520 to 809 s each on 16 vCPUs (AMD EPYC).", "r²SCAN+rVV10 elastic constants in VASP, 5 runs (98 to 102 atoms): 790 to 1,305 s each on 16 vCPUs (AMD EPYC, Intel Xeon).", "HSE06 levels in VASP, 4 runs (98 to 102 atoms): 275 to 381 s each on 16 vCPUs (AMD EPYC, Intel Xeon).", "r²SCAN optical spectrum in VASP, 4 runs (98 to 102 atoms): 503 to 1,409 s each on 16 vCPUs (AMD EPYC, Intel Xeon).", "r²SCAN+rVV10 elastic constants in VASP, with no result: 1,421 s on 16 vCPUs (AMD EPYC).", "melt and quench on the learned potential PET-MAD-S 1.6, 2 runs (98 to 102 atoms): 7,290 to 7,698 s each on 4 vCPUs (AMD EPYC)."]}